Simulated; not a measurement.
{"material": "HfSn on InAlP₂(110)", "family": "metallic compounds on III–V and II–VI semiconductors", "design": {"semiconductor": "InAlP2", "face": "(110)", "contact": "HfSn"}, "name": "HfSn on InAlP₂(110)", "semiconductor": "InAlP2", "semiconductor_face": "(110)", "contact": "HfSn", "contact_structure": "relaxed from COD 2310242", "contact_space_group": "P2_13", "spin": "none, so any magnetic order is left out", "terminating_element": null, "segregated_element": null, "method": "Periodic cells of alternating semiconductor and contact, each with two interfaces and its own orientation of the contact, which takes the strain. The learned potential PET-MAD chose each cell's endings and arrangement. Our DFT code then relaxed all but the semiconductor's middle in r²SCAN (PAW, 480 eV). A barrier joins r²SCAN's Fermi level to the bulk's HSE06 band edges through the electrostatic potential in that middle, with spin–orbit coupling in the valence edge. It and the interface energy are means of the cell's two interfaces. The interface energy is against the bulk semiconductor and the strained contact, whose strain energy is the learned potential's, at the chemical potentials given, which are in the middle of any range that is left free, and against the pure element for any added atoms. That with no reservoir has each cell at the potentials that favour it least, of those that the two crystals allow with the difference between the two mixed elements held as given. A relaxation has settled once its forces are under 0.12 eV/Å and the next step promises under 0.03 eV, or once they are under 0.35 eV/Å and two steps have gained under 0.03 eV.", "check_against_measurements": {"summary": "This method failed its comparison with measurements on such contacts. Against 47 published barriers of cleanly laid contacts on III–V crystals, nearly all pure metals and two on an antimony-covered face, it was 0.30 eV off (root mean square), and 0.19 eV too low on average. The difference between two contacts on one crystal was 0.22 eV off, which is worse than the 0.17 eV of predicting none, though the difference between two semiconductors under one metal did beat that. These compounds, the ordered alloys and interface energies are unchecked. So these values are this method's, and aren't known to be a real contact's.", "properties": {}}, "notes": ["every interface is clean and at 0 K; the search lets the outer 3 to 4 Å of each crystal mix, which for a reactive metal can take up most or all of the contact, as that may be only 11 Å thick", "the search is short and can miss the lowest arrangement, and the barriers have no image lowering or band bending", "the k-mesh is shifted to leave out the zone's centre, so states at a band's very edge aren't sampled; a negative barrier means that the Fermi level lies in the band, and its size is rough", "VASP supplied the band edges' small steps from the k-mesh to the true extrema, and the spin–orbit shift", "the two mixed elements' chemical potentials differ as the energies of formation of InP and AlP do, or as nearly as the contact allows", "InAlP₂ is an ordered crystal, which stands for the alloy with equal parts"], "caution": "Some of these results are doubtful; see the notes after them.", "electron_barrier_eV": 0.93, "hole_barrier_eV": 1.3, "hse06_band_gap_eV": 2.23, "interface_energy_J_per_m2": 0.07, "interface_energy_with_no_reservoir_J_per_m2": 0.58, "values_are": "means over the cells", "cells_without_a_result": 0, "barrier_standard_error_eV": 0.14, "barrier_standard_error_is": "from these cells' scatter", "chemical_potentials_against_the_elements_eV": {"In": -0.36, "Al": -1.1, "P": -0.36, "Hf": -0.36, "Sn": -0.36}, "cells": [{"contact_face": "(110)", "contact_strains_percent": [0.9, 0.5], "area_angstrom2": 45.7, "formula": "Al12Hf17In10P26Sn14", "electron_barrier_eV": 0.79, "hole_barrier_eV": 1.44, "interface_energy_J_per_m2": 0.02, "k_mesh": [6, 4, 1], "largest_force_eV_per_angstrom": 0.057, "relaxation_settled": true, "thickest_mixed_layer_angstrom": 0.8, "contact_atoms": 31, "contact_atoms_over_3.6_angstrom_from_the_semiconductors": 19, "structure_from_the_learned_potential": {"lattice_angstrom": [[0.0, 5.692, 0.0], [-8.024, 0.0, 0.0], [1.536, 1.464, 38.74]], "species": ["Sn", "Hf", "Sn", "Hf", "Sn", "Sn", "Hf", "Hf", "Hf", "P", "P", "P", "P", "Al", "Al", "In", "In", "P", "P", "Al", "P", "Al", "P", "In", "In", "P", "P", "Al", "P", "Al", "P", "In", "In", "P", "P", "Al", "P", "Al", "P", "In", "In", "P", "P", "Al", "P", "Al", "P", "P", "P", "In", "In", "Al", "P", "Al", "P", "Hf", "P", "P", "Sn", "Hf", "Sn", "Hf", "Hf", "Sn", "Hf", "Sn", "Sn", "Hf", "Sn", "Hf", "Hf", "Sn", "Hf", "Sn", "Sn", "Hf", "Sn", "Hf", "Hf"], "cartesian_positions_angstrom": [[-1.372, 3.005, -15.741], [-6.888, 1.334, -15.592], [-6.334, 4.147, -15.102], [-3.472, 4.43, -14.283], [-4.007, 1.52, -14.389], [-0.909, 5.987, -13.676], [-5.948, 5.604, -12.581], [-5.965, 2.763, -12.493], [-1.929, 2.708, -12.264], [-3.936, 4.189, -11.737], [0.046, 4.201, -11.775], [-6.017, 1.325, -10.233], [-1.99, 1.322, -10.086], [-3.981, 5.723, -9.935], [-0.008, 5.699, -9.929], [-6.009, 2.814, -8.068], [-2.005, 2.838, -8.045], [-4.018, 4.376, -7.994], [-8.005, 4.366, -7.983], [-4.012, 0.0, -6.018], [-6.018, 1.294, -6.018], [-8.024, 0.0, -6.018], [-2.006, 1.294, -6.018], [-6.018, 2.846, -4.012], [-2.006, 2.846, -4.012], [-4.012, 4.398, -4.012], [-8.024, 4.398, -4.012], [-4.012, 0.0, -2.006], [-6.018, 1.294, -2.006], [-8.024, 0.0, -2.006], [-2.006, 1.294, -2.006], [-6.018, 2.846, 0.0], [-2.006, 2.846, 0.0], [-4.012, 4.398, 0.0], [-8.024, 4.398, 0.0], [-4.012, 0.0, 2.006], [-6.018, 1.294, 2.006], [-8.024, 0.0, 2.006], [-2.006, 1.294, 2.006], [-6.018, 2.846, 4.012], [-2.006, 2.846, 4.012], [-4.012, 4.398, 4.012], [-8.024, 4.398, 4.012], [-4.012, 0.0, 6.018], [-6.018, 1.294, 6.018], [-8.024, 0.0, 6.018], [-2.006, 1.294, 6.018], [-4.074, 4.375, 7.964], [-7.962, 4.38, 8.077], [-2.014, 2.943, 7.918], [-6.004, 2.737, 8.137], [-3.926, 5.67, 9.932], [-2.022, 1.348, 9.845], [-0.031, 5.793, 10.01], [-5.954, 1.217, 10.316], [-1.458, 3.079, 11.595], [-3.716, 4.214, 11.774], [-0.302, 5.284, 12.378], [-6.58, 2.83, 12.418], [-5.598, 5.563, 12.908], [-3.202, 1.589, 13.455], [-2.415, 4.44, 14.049], [-0.4, 1.375, 14.206], [-7.73, 4.258, 15.23], [-5.419, 2.55, 15.126], [-4.646, 5.329, 15.789], [-2.528, 2.577, 16.348], [-1.66, 5.491, 17.054], [-7.286, 1.493, 17.138], [-6.554, 4.244, 17.976], [-4.507, 1.331, 18.203], [-3.801, 4.248, 18.915], [-1.345, 2.66, 19.101], [-0.482, 5.459, 19.784], [-6.428, 2.553, 20.325], [-5.673, 5.473, 20.914], [-3.304, 1.607, 21.174], [-2.619, 4.397, 21.696], [-0.474, 1.593, 22.141]]}, "structure_relaxed_in_r2scan": {"lattice_angstrom": [[0.0, 5.692, 0.0], [-8.024, 0.0, 0.0], [1.386, 1.451, 38.752]], "species": ["Sn", "Hf", "Sn", "Hf", "Sn", "Sn", "Hf", "Hf", "Hf", "P", "P", "P", "P", "Al", "Al", "In", "In", "P", "P", "Al", "P", "Al", "P", "In", "In", "P", "P", "Al", "P", "Al", "P", "In", "In", "P", "P", "Al", "P", "Al", "P", "In", "In", "P", "P", "Al", "P", "Al", "P", "P", "P", "In", "In", "Al", "P", "Al", "P", "Hf", "P", "P", "Sn", "Hf", "Sn", "Hf", "Hf", "Sn", "Hf", "Sn", "Sn", "Hf", "Sn", "Hf", "Hf", "Sn", "Hf", "Sn", "Sn", "Hf", "Sn", "Hf", "Hf"], "cartesian_positions_angstrom": [[-1.28, 3.064, -15.668], [-6.864, 1.357, -15.646], [-6.212, 4.17, -15.132], [-3.368, 4.469, -14.25], [-3.984, 1.546, -14.364], [-0.802, 6.151, -13.643], [-5.946, 5.588, -12.621], [-6.047, 2.742, -12.556], [-1.933, 2.733, -12.193], [-3.985, 4.127, -11.719], [0.009, 4.243, -11.795], [-6.046, 1.347, -10.237], [-2.027, 1.285, -10.074], [-4.027, 5.702, -9.951], [-0.018, 5.698, -9.932], [-6.029, 2.803, -8.081], [-2.03, 2.841, -8.059], [-4.047, 4.378, -7.988], [-8.023, 4.362, -7.982], [-4.012, 0.0, -6.018], [-6.018, 1.294, -6.018], [-8.024, 0.0, -6.018], [-2.006, 1.294, -6.018], [-6.018, 2.846, -4.012], [-2.006, 2.846, -4.012], [-4.012, 4.398, -4.012], [-8.024, 4.398, -4.012], [-4.012, 0.0, -2.006], [-6.018, 1.294, -2.006], [-8.024, 0.0, -2.006], [-2.006, 1.294, -2.006], [-6.018, 2.846, 0.0], [-2.006, 2.846, 0.0], [-4.012, 4.398, 0.0], [-8.024, 4.398, 0.0], [-4.012, 0.0, 2.006], [-6.018, 1.294, 2.006], [-8.024, 0.0, 2.006], [-2.006, 1.294, 2.006], [-6.018, 2.846, 4.012], [-2.006, 2.846, 4.012], [-4.012, 4.398, 4.012], [-8.024, 4.398, 4.012], [-4.012, 0.0, 6.018], [-6.018, 1.294, 6.018], [-8.024, 0.0, 6.018], [-2.006, 1.294, 6.018], [-4.057, 4.383, 7.97], [-7.952, 4.381, 8.072], [-2.002, 2.943, 7.93], [-5.989, 2.749, 8.131], [-3.897, 5.659, 9.953], [-1.997, 1.339, 9.847], [-0.019, 5.788, 10.022], [-5.941, 1.22, 10.27], [-1.437, 3.125, 11.555], [-3.687, 4.197, 11.772], [-0.272, 5.284, 12.402], [-6.581, 2.774, 12.388], [-5.577, 5.514, 12.939], [-3.222, 1.572, 13.436], [-2.368, 4.418, 14.056], [-0.445, 1.405, 14.206], [-7.705, 4.29, 15.25], [-5.44, 2.554, 15.082], [-4.573, 5.368, 15.786], [-2.579, 2.532, 16.335], [-1.672, 5.459, 17.054], [-7.311, 1.491, 17.09], [-6.555, 4.281, 17.983], [-4.553, 1.329, 18.249], [-3.82, 4.226, 18.946], [-1.378, 2.683, 19.109], [-0.502, 5.505, 19.801], [-6.527, 2.555, 20.3], [-5.723, 5.47, 20.929], [-3.35, 1.64, 21.2], [-2.664, 4.447, 21.715], [-0.531, 1.64, 22.168]]}}, {"contact_face": "(110)", "contact_strains_percent": [0.9, 0.5], "area_angstrom2": 45.7, "formula": "Al12Hf17In12P30Sn14", "electron_barrier_eV": 1.07, "hole_barrier_eV": 1.16, "interface_energy_J_per_m2": 0.13, "rough_electron_barriers_at_the_semiconductors_upper_and_lower_faces_from_the_field_in_its_middle_eV": [1.12, 1.02], "k_mesh": [6, 4, 1], "largest_force_eV_per_angstrom": 0.072, "relaxation_settled": true, "thickest_mixed_layer_angstrom": 1.9, "contact_atoms": 31, "contact_atoms_over_3.6_angstrom_from_the_semiconductors": 17, "structure_from_the_learned_potential": {"lattice_angstrom": [[0.0, 5.692, 0.0], [-8.024, 0.0, 0.0], [2.745, 2.444, 41.693]], "species": ["Sn", "Sn", "Sn", "Hf", "Hf", "Hf", "Sn", "Hf", "P", "P", "P", "In", "Hf", "In", "P", "P", "P", "P", "Al", "Al", "In", "In", "P", "P", "Al", "P", "Al", "P", "In", "In", "P", "P", "Al", "P", "Al", "P", "In", "In", "P", "P", "Al", "P", "Al", "P", "In", "In", "P", "P", "Al", "P", "Al", "P", "P", "P", "In", "In", "Al", "Al", "P", "P", "P", "P", "Hf", "Sn", "P", "Hf", "Hf", "Sn", "Sn", "Hf", "Sn", "Hf", "Sn", "Hf", "Hf", "Sn", "Hf", "Sn", "Sn", "Hf", "Sn", "Hf", "Hf", "Sn", "Hf"], "cartesian_positions_angstrom": [[-6.11, 0.412, -18.245], [-0.113, 3.449, -17.616], [-3.326, 4.491, -17.115], [-0.961, 0.51, -16.977], [-3.992, 1.618, -16.122], [-5.965, 4.544, -15.729], [-6.848, 1.728, -15.402], [-1.153, 3.653, -14.731], [-1.918, 0.863, -14.662], [-3.813, 3.534, -14.503], [-7.202, 5.067, -13.545], [-4.227, 0.27, -13.352], [-5.809, 2.817, -12.719], [-2.212, 2.555, -12.129], [-7.957, 3.96, -11.871], [-4.128, 4.203, -11.495], [-6.02, 1.368, -10.328], [-1.984, 1.174, -10.014], [-7.954, 5.64, -10.052], [-4.092, 5.729, -9.786], [-6.044, 2.756, -8.134], [-1.975, 2.846, -8.054], [-7.988, 4.393, -8.032], [-4.039, 4.328, -7.915], [-4.012, 0.0, -6.018], [-6.018, 1.294, -6.018], [-8.024, 0.0, -6.018], [-2.006, 1.294, -6.018], [-6.018, 2.846, -4.012], [-2.006, 2.846, -4.012], [-4.012, 4.398, -4.012], [-8.024, 4.398, -4.012], [-4.012, 0.0, -2.006], [-6.018, 1.294, -2.006], [-8.024, 0.0, -2.006], [-2.006, 1.294, -2.006], [-6.018, 2.846, 0.0], [-2.006, 2.846, 0.0], [-4.012, 4.398, 0.0], [-8.024, 4.398, 0.0], [-4.012, 0.0, 2.006], [-6.018, 1.294, 2.006], [-8.024, 0.0, 2.006], [-2.006, 1.294, 2.006], [-6.018, 2.846, 4.012], [-2.006, 2.846, 4.012], [-4.012, 4.398, 4.012], [-8.024, 4.398, 4.012], [-4.012, 0.0, 6.018], [-6.018, 1.294, 6.018], [-8.024, 0.0, 6.018], [-2.006, 1.294, 6.018], [-4.005, 4.347, 7.943], [-0.02, 4.377, 7.994], [-1.987, 2.799, 8.082], [-6.052, 2.824, 8.095], [-3.949, 5.744, 9.832], [-0.004, 5.589, 10.032], [-6.023, 1.207, 10.087], [-1.961, 1.342, 10.186], [-3.852, 4.228, 11.618], [0.095, 4.175, 11.994], [-2.033, 2.633, 12.492], [-6.557, 1.71, 12.609], [-2.997, 5.545, 13.221], [-5.578, 4.291, 13.507], [-0.543, 5.714, 13.999], [-0.5, 3.005, 14.956], [-4.017, 1.985, 14.88], [-3.302, 4.663, 15.708], [-6.143, 5.752, 15.984], [-6.24, 2.905, 16.851], [-0.864, 1.113, 17.117], [-1.21, 4.015, 17.742], [-3.653, 1.396, 17.799], [-4.032, 4.148, 18.689], [-6.524, 5.843, 18.868], [-7.282, 3.055, 19.618], [-1.425, 5.828, 20.073], [-2.183, 2.94, 20.768], [-4.539, 1.23, 20.793], [-5.292, 4.182, 21.613], [-7.326, 1.249, 21.853], [-0.053, 4.032, 22.714], [-2.524, 5.647, 22.822]]}, "structure_relaxed_in_r2scan": {"lattice_angstrom": [[0.0, 5.692, 0.0], [-8.024, 0.0, 0.0], [2.761, 2.436, 41.716]], "species": ["Sn", "Sn", "Sn", "Hf", "Hf", "Hf", "Sn", "Hf", "P", "P", "P", "In", "Hf", "In", "P", "P", "P", "P", "Al", "Al", "In", "In", "P", "P", "Al", "P", "Al", "P", "In", "In", "P", "P", "Al", "P", "Al", "P", "In", "In", "P", "P", "Al", "P", "Al", "P", "In", "In", "P", "P", "Al", "P", "Al", "P", "P", "P", "In", "In", "Al", "Al", "P", "P", "P", "P", "Hf", "Sn", "P", "Hf", "Hf", "Sn", "Sn", "Hf", "Sn", "Hf", "Sn", "Hf", "Hf", "Sn", "Hf", "Sn", "Sn", "Hf", "Sn", "Hf", "Hf", "Sn", "Hf"], "cartesian_positions_angstrom": [[-6.155, 0.417, -18.232], [-0.06, 3.382, -17.584], [-3.336, 4.488, -17.111], [-1.001, 0.466, -16.992], [-4.022, 1.582, -16.083], [-5.961, 4.516, -15.762], [-6.922, 1.677, -15.295], [-1.138, 3.584, -14.688], [-1.895, 0.76, -14.636], [-3.792, 3.544, -14.57], [-7.172, 5.055, -13.544], [-4.218, 0.281, -13.366], [-5.795, 2.871, -12.712], [-2.213, 2.528, -12.126], [-7.994, 3.97, -11.876], [-4.096, 4.224, -11.507], [-6.019, 1.388, -10.34], [-1.988, 1.189, -10.001], [-7.956, 5.65, -10.057], [-4.094, 5.749, -9.787], [-6.05, 2.759, -8.134], [-1.976, 2.855, -8.051], [-7.988, 4.396, -8.033], [-4.047, 4.33, -7.92], [-4.012, 0.0, -6.018], [-6.018, 1.294, -6.018], [-8.024, 0.0, -6.018], [-2.006, 1.294, -6.018], [-6.018, 2.846, -4.012], [-2.006, 2.846, -4.012], [-4.012, 4.398, -4.012], [-8.024, 4.398, -4.012], [-4.012, 0.0, -2.006], [-6.018, 1.294, -2.006], [-8.024, 0.0, -2.006], [-2.006, 1.294, -2.006], [-6.018, 2.846, 0.0], [-2.006, 2.846, 0.0], [-4.012, 4.398, 0.0], [-8.024, 4.398, 0.0], [-4.012, 0.0, 2.006], [-6.018, 1.294, 2.006], [-8.024, 0.0, 2.006], [-2.006, 1.294, 2.006], [-6.018, 2.846, 4.012], [-2.006, 2.846, 4.012], [-4.012, 4.398, 4.012], [-8.024, 4.398, 4.012], [-4.012, 0.0, 6.018], [-6.018, 1.294, 6.018], [-8.024, 0.0, 6.018], [-2.006, 1.294, 6.018], [-4.012, 4.356, 7.969], [-0.044, 4.363, 7.984], [-2.012, 2.793, 8.068], [-6.058, 2.847, 8.058], [-3.963, 5.759, 9.864], [-0.025, 5.589, 10.006], [-6.057, 1.206, 10.016], [-1.972, 1.353, 10.174], [-3.799, 4.309, 11.716], [0.123, 4.222, 12.02], [-1.987, 2.644, 12.482], [-6.679, 1.812, 12.43], [-2.868, 5.639, 13.278], [-5.544, 4.231, 13.614], [-0.376, 5.758, 14.07], [-0.449, 3.012, 14.978], [-4.016, 1.972, 14.9], [-3.161, 4.613, 15.664], [-6.003, 5.726, 16.037], [-6.257, 2.868, 16.868], [-0.899, 1.106, 17.084], [-1.21, 4.009, 17.799], [-3.66, 1.387, 17.826], [-4.053, 4.146, 18.723], [-6.575, 5.812, 18.89], [-7.315, 3.025, 19.674], [-1.441, 5.842, 20.098], [-2.202, 2.951, 20.792], [-4.547, 1.236, 20.779], [-5.308, 4.172, 21.634], [-7.302, 1.232, 21.901], [-0.074, 4.043, 22.79], [-2.509, 5.644, 22.849]]}}], "notes_on_the_results": {"notes": ["in cells 1 and 2 the two interfaces together are rich in the semiconductor's anions, as the search could choose among a face's endings and add atoms; a real contact with fewer to draw on could have another barrier", "in 1 of its 2 cells the two crystals have mixed, so the interface isn't abrupt: the barrier there is that of the mixed layer found, and not of the contact's own crystal and face, and the interface energy includes the heat of that reaction, as far as this thin cell and short search let it go", "the search could add or remove atoms at the chemical potentials given, as if from a reservoir, and the interface energy includes what that gained; had the two crystals been their only source, with pure elements left over or the alloy's proportions shifted, the same cells would give 0.58 J/m², or less if those elements reacted in turn"]}, "run_times": ["structure search with the learned potential PET-MAD, 5 runs (79 to 150 atoms): 480 to 652 s each on 16 vCPUs (AMD EPYC).", "r²SCAN relaxation in our DFT code, 2 runs (79 to 85 atoms): 82 to 107 s each on 16 vCPUs (AMD EPYC, Intel Xeon).", "r²SCAN single point in our DFT code (79 atoms): 327 s on 16 vCPUs (AMD EPYC).", "r²SCAN single point in our DFT code (85 atoms): 148 s on 16 vCPUs (AMD EPYC)."]}